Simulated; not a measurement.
{"formula": "Cs4VTe4", "space_group": "P4_2/nmc", "property": "magnetic ordering temperature, exchange couplings and magnons", "method": {"name": "r²SCAN+rVV10 fit to collinear orders' energies, with a classical Monte Carlo", "program": "The DFT code and UppASD 6.0.2", "known_error": "On insulators in our tests, it came within a quarter of the measured ordering temperature for 8 of 17, and was mostly too high."}, "notes": ["These values belong to the calculated collinear order, which may well not be the real one, and another order would have others.", "The couplings are from the energies of collinear orders, with the relaxed crystal held. 7 runs were made, in cells of up to 36 atoms. The k-meshes have 12 to 24 points.", "The Curie–Weiss temperature is much rougher than an ordering temperature, and can have the wrong sign where couplings compete.", "With the same couplings, quantum spins S would have mean-field and Curie–Weiss temperatures (S + 1)/S times as large as these classical ones.", "The values leave out spin–orbit coupling.", "The remaining notes are on the crystal's structure and ground state.", "Without a U, the gap in r²SCAN+rVV10 of a compound with moments on an open d shell can be several times too narrow.", "r²SCAN+rVV10 can choose the wrong magnetic order, or give one to a crystal that really has none."], "caution": "Some of these results are doubtful; see the notes after them.", "values": {"curie_temperature_K": null}, "structure": {"origin_choice": 2, "cell": {"a": 10.529, "c": 7.835}, "sites": [["Cs", "8g", 0.25, 0.0285, 0.5899], ["V", "2a", 0.75, 0.25, 0.75], ["Te", "8g", 0.25, 0.5438, 0.0741]], "relaxed_in": "r²SCAN+rVV10", "starting_structure": "a calculated one from the Alexandria database"}, "ground_state": {"method": "r²SCAN+rVV10", "program": "dft", "energy_above_hull_meV_per_atom": 11, "magnetic_order": "ferromagnetic", "kind_of_order_is_decided_in_this_method": false}, "notes_on_the_results": {"notes": ["The fit is too poor for any of the figures below to be given as a value. Such a misfit comes from couplings of more than two spins, from orbitals that are filled differently in different orders, or from longer couplings than could be fitted.", "They are fitted to E = −Σ J e·e over pairs of unit vectors, so a positive J favours parallel spins. There are 2 couplings, out to 8.4 Å, which take in those of longer bonds. Of the couplings, 1 is too small to tell from none, and taken as none. The fit misses the energies by 0.21 meV per spin, where those energies span 0.72 meV per spin. The spins are V 1.0 μB, by the orders' net moments.", "The chief couplings in meV, each with the first atom's number of such neighbours: V–V +0.06 (8 at 8.41 Å).", "All of one atom's couplings add up to: V +0.48 meV.", "In the model this order is stable against every small turn, so no spiral, canting or other order lies lower.", "In a classical Monte Carlo (UppASD) it orders at 1.4 K, against 1.9 K in mean field. The order's stiffness depends on distant couplings, which stand in for all longer ones, so the Monte Carlo's figure is rough. The Curie–Weiss temperature is +1.9 K for these classical spins.", "Magnons, by UppASD's linear spin-wave theory without anisotropy: their band is 1.9 meV wide, and the stiffness D of ħω = Dq² is 11 meV Å², the geometric mean of three principal values that run from 7.4 to 13. That is an exchange stiffness A of 0.01 pJ/m. But the long waves depend too much on distant couplings for that to be given as a value.", "The remaining notes are on the crystal's structure and ground state.", "The magnetic order is undecided, since the lowest states are too close to rank with confidence. The spins lie 7.8 Å or more apart and hardly couple, so they would be paramagnetic at all but the lowest temperatures.", "The gap depends on the order: in r²SCAN+rVV10 and on the same k-points, another state, with opposed spins and no net moment, has a gap that is 0.13 eV wider."]}, "run_times": {"this_property": ["r²SCAN+rVV10 single point, 7 runs (spin-polarised): from 19 s (18 atoms, 24 k-points) to 75 s (36 atoms, 18 k-points) on 16 vCPUs (Intel Xeon), summing to 5.5 min.", "UppASD, classical Heisenberg Monte Carlo temperature scan with the model's ground state and spin waves (2 spins and 8 couplings per cell, supercells of some thousands of spins): 18 s on 16 vCPUs (AMD EPYC).", "Together these used 94 vCPU-minutes."]}}